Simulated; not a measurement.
{"formula": "SrNiF4", "space_group": "Cmcm", "property": "relaxed structure and formation energy", "method": {"name": "r²SCAN+U (U = 2.4 eV on Ni)", "program": "dft", "known_error": "On oxides and halides with a U in our tests, it missed measured formation enthalpies by 0.03 eV per atom and volumes by 1% on average. Its competing phases and elements may have used any of our builds. Put on one zero, their energies agreed within 0.13 meV per atom in nine of ten, but about one magnetic run in fifty ended in another state."}, "notes": ["A learned potential took the relaxation's first steps, and DFT finished it. No distortion of lower symmetry was looked for, except any that an order of spins or orbitals brings, so the crystal may be unstable against one.", "The hull is built from a list of measured and predicted phases of these elements, in the same method. Most of those were relaxed by a learned potential and then loosely by DFT, which in a few left the potential's cell as it was.", "The energies of the metals with a U, and of O₂, F₂ and Cl₂, each have a shift that is fitted to measured formation enthalpies.", "In our tests on fluorides of Cr and Co, the method favoured the metal's higher valence by about 0.2 eV per metal atom, which bears on the energy above the hull.", "A label such as F1 counts that element's sites, in the structure's order.", "The formation energy is relative to fcc Sr (ferromagnetic in r²SCAN, unlike the real metal; the moments lower that metal by about 8 meV per Sr atom), Ni's fitted energy and F₂'s fitted energy.", "Its gap is called direct or indirect in the zone of the magnetic cell, which is twice as large as the crystal's primitive cell and folds its bands.", "In our tests on five chlorides and bromides, the gap in r²SCAN with a U was up to 1.5 eV too narrow. We have tested no fluoride, whose gap may be several eV too narrow.", "r²SCAN+U can choose the wrong magnetic order, or give one to a crystal that really has none."], "values": {"formation_energy_eV_per_atom": -3.228, "energy_above_hull_meV_per_atom": 54, "band_gap_eV": 5.27, "gap_is_direct": false, "least_direct_gap_eV": 5.3, "density_g_per_cm3": 4.5, "volume_Å3_per_atom": 13.68, "magnetic_order": "antiferromagnetic", "kind_of_order_is_decided_in_this_method": true, "net_moment_μB_per_formula_unit": 0.0, "dimensions_of_bonding": 3, "is_polar": false, "nearest_neighbours_Å": {"Ni–F": 1.95, "Sr–F": 2.48}, "neighbours": {"Sr": "12 F (6 at 2.48 to 2.58, 2 at 2.89 and 4 at 3.41 Å) [1 more F at 3.86 Å]", "Ni": "6 F (2 at 1.95, 2 at 1.98 and 2 at 2.04 Å) [NiF₆ octahedron]", "F1": "2 Ni at 1.95 Å (180° apart) and 4 Sr at 3.41 Å", "F2": "2 Ni at 2.04 Å (173° apart) and 2 Sr at 2.89 Å", "F3": "1 Ni at 1.98 Å and 3 Sr (2 at 2.48 and 1 at 2.58 Å)"}, "shortest_distances_of_other_pairs_Å": {"Sr–Ni": 3.57, "Ni–Ni": 3.89}, "lowest_mixture_of_other_formulas": [{"formula": "NiF2", "space_group": "P4_2/mnm", "share_of_atoms": 0.5, "formation_energy_eV_per_atom": -2.309, "structure_is_from": "the Materials Project"}, {"formula": "SrF2", "space_group": "Fm-3m", "share_of_atoms": 0.5, "formation_energy_eV_per_atom": -4.254, "structure_is_from": "the Materials Project"}], "energy_above_that_mixture_meV_per_atom": 54}, "structure": {"cell": {"a": 4.079, "b": 14.612, "c": 5.508}, "sites": [["Sr", "4c", 0, 0.3381, 0.25], ["Ni", "4c", 0, 0.094, 0.25], ["F", "4a", 0, 0, 0], ["F", "4c", 0, 0.6021, 0.25], ["F", "8f", 0, 0.19, 0.5039]], "relaxed_in": "r²SCAN+U (U = 2.4 eV on Ni)", "before_relaxation": {"source": "a calculated one from the Alexandria database", "space_group": "Cmcm", "cell": {"a": 4.114, "b": 14.886, "c": 5.571}, "sites": [["Sr", "4c", 0, 0.3354, 0.25], ["Ni", "4c", 0, 0.0926, 0.25], ["F", "4a", 0, 0, 0], ["F", "4c", 0, 0.6023, 0.25], ["F", "8f", 0, 0.1888, 0.5029]]}}, "notes_on_the_results": {"notes": ["Through its 12 F, Sr shares faces with 2 Sr and 4 Ni, edges with 6 Sr and 3 Ni, and corners with 6 Sr. Through its 6 F, Ni shares faces with 4 Sr, edges with 3 Sr, and corners with 4 Ni (Ni–F–Ni 173 to 180°).", "Another structure of this formula, one from the Materials Project in space group Cmc2_1, lies 40 meV per atom below the crystal. That structure has a formation energy of −3.267 eV per atom and 13.4 Å³ per atom, and is listed with 12 atoms in its primitive cell. On its own mesh of k-points, that structure's gap is 5.2 eV in r²SCAN+U (a full calculation may find another magnetic order, and a gap that differs by about 1 eV).", "Occupations of the d shells' natural orbitals, out of 1 for each spin, with U = 2.4 eV on Ni: Ni, majority 1.00 × 3, 0.99 × 2 and minority 1.00 × 3, 0.12, 0.10."]}, "run_times": {"relaxation_and_ground_state": ["The learned potential PET-OMat, first guess at the structure, which DFT may not use (12 atoms): 10 s on 4 vCPUs (AMD EPYC).", "r²SCAN+U single point, 13 runs: from 8 s (12 atoms, 36 k-points, light settings) to 22 s (12 atoms, 216 k-points, spin-polarised) on 4 vCPUs (AMD EPYC), summing to 2.8 min.", "r²SCAN+U single point (24 atoms, 120 k-points, spin-polarised): 13 s on 16 vCPUs (AMD EPYC).", "r²SCAN+U relaxation (12 atoms, 48 k-points, spin-polarised, 6 steps): 31 s on 4 vCPUs (AMD EPYC).", "r²SCAN+U single point with band energies, 2 runs (24 atoms, 120 k-points, spin-polarised): 14 s (bands at 10 k-points) and 33 s (bands at 76 k-points) on 16 vCPUs (AMD EPYC).", "Together these used 30 vCPU-minutes."]}}